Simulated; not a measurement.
{"formula": "Hf2TiZn", "space_group": "P4/mmm", "property": "orbital make-up of the electronic states", "method": {"name": "r²SCAN, with Löwdin's projections of the states", "program": "our DFT code", "known_error": "In our tests on 61 crystals, our DFT code and VASP agreed within 0.05 eV on a centre and 1 point on a share nine times in ten, but another choice of orbitals often changes a share by 10 to 60% of itself, and typically moves a centre by 0.1 eV, or by 0.3 for an early metal's d and 0.7 for a metal's p."}, "notes": ["Our DFT code projects the states on free atoms' orbitals, made orthogonal by Löwdin's method, and our own script averages over energy, so counts and shares are approximate.", "A shell's centre is the mean energy of the middle 80% of its filled states, over all its element's atoms, and its marks are the means around their 10% and 90% points. Its count includes its share of the bonds, so a formally empty shell has one too.", "In our tests against measurement (in arXiv:1505.05245 and arXiv:2007.11150), r²SCAN put the d states of Zn and Cd 1.6 to 3.2 eV too high.", "Energies are from the Fermi level, and states are counted down to −17 eV. A shell may have gaps between its marks, so its centre is a mean and needn't be a level. Weight in a distant band can pull a mark far out, and the centre too.", "Densities of states are of both spins, and are converged to about 5%, except beside narrow peaks and in dips. Those at the Fermi level are averaged over about 0.1 eV, so beside a steep edge they take in its tail.", "The rest of the states lies in shells that aren't named, such as most elements' outer s, or in no orbital, as between the atoms. Most metals' empty p shells aren't projected on, so their neighbours' counts and shares take in part of that weight.", "These states are calculated without spin–orbit coupling, which would split Hf 5d.", "The remaining notes are on the crystal's structure and ground state.", "r²SCAN can give a metal moments that are too large, or that the real one lacks, and can choose the wrong order."], "values": {"filled_shells": {"Hf 5d": {"electrons_per_atom": 3.3, "centre_eV": -1.55, "lower_mark_eV": -4.1, "upper_mark_eV": -0.2}, "Ti 3d": {"electrons_per_atom": 2.8, "centre_eV": -1.12, "lower_mark_eV": -2.5, "upper_mark_eV": -0.2}, "Zn 3d": {"electrons_per_atom": 9.9, "centre_eV": -7.21, "lower_mark_eV": -7.4, "upper_mark_eV": -7.1}}, "states_at_the_fermi_level_per_eV_per_atom": 0.86, "mean_states_per_eV_per_atom_in_ranges_from_the_fermi_level": {"−1.5 to 0 eV": 1.08, "−0.3 to 0 eV": 1.28, "0 to 0.3 eV": 0.7, "0 to 1.5 eV": 0.71}, "shares_at_the_fermi_level_percent": {"Hf 5d": 49, "Ti 3d": 29, "the rest": 22}, "states_at_the_fermi_level_per_eV_per_atom_of_its_element": {"Hf 5d": 0.84, "Ti 3d": 0.99, "Zn 3d": 0.015}}, "structure": {"cell": {"a": 3.276, "c": 7.102}, "sites": [["Hf", "2g", 0, 0, 0.2583], ["Ti", "1c", 0.5, 0.5, 0], ["Zn", "1d", 0.5, 0.5, 0.5]], "relaxed_in": "r²SCAN", "starting_structure": "a calculated one from the Alexandria database"}, "ground_state": {"method": "r²SCAN", "program": "our DFT code", "energy_above_hull_meV_per_atom": 50, "magnetic_order": "antiferromagnetic"}, "notes_on_the_results": {"notes": ["Within 1.5 eV of the Fermi level the density of states, per eV and atom and averaged over about 0.1 eV, is highest (1.42) at −0.20 eV. It stays above half of that from −1.78 to +0.08 eV, which reaches beyond those 1.5 eV. Within 1.5 eV of the Fermi level it is lowest (0.63) at +1.20 eV."]}, "run_times": {"this_property": ["Our DFT code, r²SCAN single point with density of states (8 atoms, 320 k-points, 1,960-point k-mesh for the density of states, spin-polarised): 30 s on 16 vCPUs (AMD EPYC)."]}}